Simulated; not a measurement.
{"property": "core-level binding energies and their shifts (XPS)", "surface": "α-cristobalite SiO₂(101) with 4.9 single silanols per nm²", "species": "What this step leaves on the surface.", "step": "First ligand exchange, on α-cristobalite SiO₂(101) with 4.9 single silanols per nm²: AlMe₂(OiPr) monomer binds at O–H and loses Me as CH₄", "equation": "O–H* + AlMe₂(OiPr) → O–AlMe(OiPr)* + CH₄", "notation": "A star marks what is bound to the surface. Me is methyl and OiPr is isopropoxo. AlMe₂(OiPr) arrives as a monomer. Such compounds can form dimers or chains, and the energies leave out what it takes to part those.", "molecules": ["AlMe₂(OiPr), isopropoxodimethylaluminium (DMAI)", "CH₄, methane"], "structure_from": "r²SCAN+rVV10 in our DFT code relaxed it, after a search with a learned potential. In that functional the step's energy is -3.20 eV, where a negative one is downhill. That doesn't show that the step occurs, and the product may have lower forms.", "series": ["Core levels after a step on several surfaces: AlMe₂(OiPr) monomer binds at X–H and loses Me as CH₄, changing the surface", "Core levels after a step on α-cristobalite SiO₂(101) with 4.9 single silanols per nm²: MMe₂(OiPr) binds at O–H and loses Me as CH₄, changing the central atom M", "Core levels after a step on α-cristobalite SiO₂(101) with 4.9 single silanols per nm²: a precursor of Al binds at O–H and loses Me as CH₄, changing the rest of the precursor", "Core levels after a step on α-cristobalite SiO₂(101) with 4.9 single silanols per nm²: AlMe₂(OiPr) monomer binds at O–H and loses L as HL, changing which ligand L reacts", "Core levels after a step on α-cristobalite SiO₂(101) with 4.9 single silanols per nm²: AlMe₂(OiPr) monomer loses one Me after another, the first as it arrives from the gas, changing the number of ligands already lost"], "slab": "The slab was cut from the bulk crystal, with two sheets of tetrahedra. Its lowest layers are held at the bulk's places, and their cut bonds are capped with H. Its top was annealed with the learned potential PET-MAD-S 1.6, and r²SCAN+rVV10 then chose among several forms. Here its cell has 65 O, 32 Si, 25 H, Al and 4 C in all, on 1.63 nm², which makes 0.61 of the added species per nm².", "definition": "A binding energy is the energy that takes one electron out of that atom's core shell, with the other electrons relaxed and the nuclei held, as in the main line of an X-ray photoelectron spectrum (XPS). It counts from the clean face's vacuum level, with the substrate's own lines held where they are on the clean face, as spectra are aligned in practice. A measured spectrum counts from the sample's Fermi level, and so lies several eV lower, so it's the distances between the lines here, the substrate's included, that compare with one. A shift is this line less the other, so that a positive one is a higher binding energy. Its initial-state part is the change in the depth of the shell's Kohn–Sham level without a hole, and its final-state part is the rest, which is negative where the hole is better screened. Satellites, multiplets and vibrations are left out.", "method": "Plane-wave PAW DFT in VASP 6.6.1, in r²SCAN, HSE06 and PBEsol, all on that one structure, with a cutoff of 450 eV, real-space projectors, Gaussian smearing of 0.05 eV, the Γ point, and the Coulomb kernel cut off across the vacuum. The PAW files are O, Si_GW, H, Al_GW and C. Each energy is the difference of two self-consistent total energies, with and without the hole (ΔSCF). The hole is spherical and has no spin, and the rest of the core is frozen. The runs have no spin. The electron leaves the slab. Our own classical correction turns the thin slab, with a hole in every cell, into a thick solid with one hole. It treats the hole as a charge in a layered dielectric (after Komsa and Pasquarello, Phys. Rev. Lett. 110, 095505, 2013), whose permittivity is the slab's own answer to a field in r²SCAN. With a hole the bands' fillings are held, with few or no empty bands, so VASP's warnings of too few bands and of their order are expected. The energy is minimised until a step gains under 3 meV, or for at most 16 steps (twice, if those still gain over 30), in PBEsol from the ground state's orbitals, and then in each other functional from the last one's. That aims at the state which grows out of the ground state, though where the hole pulls an empty level down, electrons can drift into it. Charges are Bader's, from critic2, and count the hole's own. They're only a rough guide to a shift, since a hole makes its atom's basin swell, and the border between two atoms of one element moves easily. So a species' gain of Bader electrons overstates what the hole draws from the slab, most of all where its atom is bonded to the surface. A bond here is a distance within about 0.4 Å of the sum of two covalent radii. For H that is 0.3 Å, so a line's fragment may be named without an H that bridges to the surface.", "scale": "The calculation gives only differences, so each functional is made to match one measured line of each element, which no shift depends on: Al 2p3/2 at 72.7 eV from the Fermi level in aluminium (as given by Preobrajenski et al., 2021), with HSE06 made to match r²SCAN on AlCl3 gas instead; O 1s at 539.9 eV in H2O gas (as given by Ozaki et al., 2016); C 1s at 290.84 eV in CH4 gas (as given by Wang and Chong, 2025); Si 2p3/2 at 107.1 eV in SiH4 gas (our estimate from the 107.3 eV that Ozaki et al., 2016 give for Si 2p, which we take for the doublet's centre). ", "known_errors": "Our lab check was on OH, water and small molecules on oxides, half of them on TiO₂. r²SCAN missed 14 measured shifts between two lines of one element in one sample by 0.30 eV on average, or 11% of their mean size (HSE06 by 0.31 eV and PBEsol by 0.29 eV), and by 1.1 at most, and had the right sign in 14 of the 14 of 0.2 eV or more. It missed 4 distances between lines of unlike elements by 0.34 eV on average, or 0.16% (HSE06 by 0.26 eV and PBEsol by 0.53 eV), and by 0.5 at most. That met our own marks. It had no case like this one, with such a species on this sort of substrate, so these values' errors may be larger. The scale of Al is set in a metallic crystal, and carries over to other materials less well. On such scales r²SCAN's binding energies of gases were off from measurements by -0.1 to +0.1 eV for Sn, -1.2 to -0.3 eV for Ti, -1.1 to -0.3 eV for Cr, +0.3 to +0.4 eV for Fe and +0.2 to +0.9 eV for Co (at most 0.3%), and no other element was tested. A distance between such a line and another element's has that error too, and shifts between like compounds should be surer. On the molecules by which we chose the PAW files, r²SCAN's shifts differed on average from those of all-electron PySCF, whose whole core relaxes, by 0.15 eV for Al (6%; 6 molecules; 0.09 eV in the final-state part alone), 0.03 eV for O (2%; 8 molecules; 0.05 eV in the final-state part alone), 0.05 eV for C (1%; 10 molecules; 0.03 eV in the final-state part alone) and 0.18 eV for Si (7%; 6 molecules; 0.11 eV in the final-state part alone). In tests on a few insulators and semiconductors, a line moved by 0.03 eV on average and 0.16 at most with the holes twice as far apart, at the same coverage (21 holes, in PBEsol); by 0.03 eV on average and 0.10 at most with a thicker slab (9 holes, in PBEsol); by 0.01 eV on average and 0.08 at most with a finer k-mesh (15 holes, in PBEsol); by 0.03 eV on average and 0.13 at most with a cutoff of 600 eV and exact projectors (9 holes, in r²SCAN). Between our thin slabs of one compound, the distance of the substrate's own lines from each other varies by up to about 0.4 eV (0.7 in SrTiO₃). No shift of a surface species from a free molecule was checked against measurements, and such a one also has the error of the face's vacuum level. The lines are for this coverage, and include the field of the species in the other cells. In three PBEsol tests outside metals, a quarter of the coverage moved a line by 0.14 to 0.37 eV, or 14 to 27% of the species' change to the vacuum level. A line also depends on its structure: bonds 0.02 Å shorter moved one molecule's Hf 4f by 0.22 eV.", "substrate": {"about": "Its own lines are of a hole on one atom near the clean slab's middle, which is only 4 Å under its outermost atoms, moved by their initial-state shifts to the mean of that element's atoms there.", "binding_energy_eV": {"Si 2p3/2": {"r²SCAN": 108.64, "HSE06": 108.69, "PBEsol": 108.4}, "O 1s": {"r²SCAN": 537.97, "HSE06": 537.95, "PBEsol": 537.94}}, "electronic_permittivity_in_the_slab's_middle_in_r²SCAN": 2.2, "change_of_the_vacuum_level_from_the_clean_face's_in_r²SCAN_eV": -0.14}, "lines": [{"line": "Al 2p3/2", "atom": "Al1", "which_is": "Al in C4H10AlO, bonded to O and C, and to 2 O of the surface", "atoms_like_it_with_itself": 1, "bond_lengths_ang": {"O": [1.74], "C": [1.94], "surface O": [1.73, 1.99]}, "height_over_the_clean_face's_outermost_heavy_atom_ang": 0.9, "binding_energy_eV": {"r²SCAN": 79.44, "HSE06": 79.42, "PBEsol": 79.3}, "shifts": [{"from": "free AlMe2(OiPr)'s Al bonded to O and 2 C", "eV": {"r²SCAN": 0.0, "HSE06": -0.01, "PBEsol": -0.08}, "initial-state_part_in_r²SCAN_eV": 0.58, "final-state_part_in_r²SCAN_eV": -0.58}], "in_r²SCAN": {"bader_charge_without_and_with_the_hole_e": [2.42, 2.76], "species'_gain_of_bader_electrons_with_the_hole": 0.24, "correction_for_the_hole's_images_already_included_eV": 2.18}}, {"line": "O 1s", "atom": "O2", "which_is": "O in C4H10AlO, bonded to C and Al", "atoms_like_it_with_itself": 1, "bond_lengths_ang": {"C": [1.43], "Al": [1.74]}, "hydrogen_bonds": ["accepted from O, 1.59 Å from the H"], "height_over_the_clean_face's_outermost_heavy_atom_ang": 1.2, "binding_energy_eV": {"r²SCAN": 536.74, "HSE06": 536.7, "PBEsol": 536.85}, "shifts": [{"from": "the substrate's own line", "eV": {"r²SCAN": -1.24, "HSE06": -1.25, "PBEsol": -1.09}, "initial-state_part_in_r²SCAN_eV": -1.03, "final-state_part_in_r²SCAN_eV": -0.21}, {"from": "free AlMe2(OiPr)'s O bonded to C and Al", "eV": {"r²SCAN": -0.06, "HSE06": -0.05, "PBEsol": -0.07}, "initial-state_part_in_r²SCAN_eV": 0.55, "final-state_part_in_r²SCAN_eV": -0.61}], "in_r²SCAN": {"bader_charge_without_and_with_the_hole_e": [-1.37, -0.78], "species'_gain_of_bader_electrons_with_the_hole": 0.12, "correction_for_the_hole's_images_already_included_eV": 2.22}}, {"line": "C 1s", "atom": "C3", "which_is": "C in C4H10AlO, bonded to H, O and 2 C", "atoms_like_it_with_itself": 1, "bond_lengths_ang": {"H": [1.1], "O": [1.43], "C": [1.52, 1.52]}, "height_over_the_clean_face's_outermost_heavy_atom_ang": 2.1, "binding_energy_eV": {"r²SCAN": 291.72, "HSE06": 291.77, "PBEsol": 291.74}, "shifts": [{"from": "free AlMe2(OiPr)'s C bonded to H, O and 2 C", "eV": {"r²SCAN": -0.18, "HSE06": -0.17, "PBEsol": -0.2}, "initial-state_part_in_r²SCAN_eV": 0.41, "final-state_part_in_r²SCAN_eV": -0.59}], "in_r²SCAN": {"bader_charge_without_and_with_the_hole_e": [0.56, -0.55], "species'_gain_of_bader_electrons_with_the_hole": 0.08, "correction_for_the_hole's_images_already_included_eV": 2.29}}, {"line": "C 1s", "atom": "C4", "which_is": "C in C4H10AlO, bonded to 3 H and Al", "atoms_like_it_with_itself": 1, "bond_lengths_ang": {"H": [1.09, 1.09, 1.1], "Al": [1.94]}, "height_over_the_clean_face's_outermost_heavy_atom_ang": 2.3, "binding_energy_eV": {"r²SCAN": 289.04, "HSE06": 289.09, "PBEsol": 289.13}, "shifts": [{"from": "free AlMe2(OiPr)'s C bonded to 3 H and Al", "eV": {"r²SCAN": -0.54, "HSE06": -0.53, "PBEsol": -0.54}, "initial-state_part_in_r²SCAN_eV": -0.02, "final-state_part_in_r²SCAN_eV": -0.52}], "in_r²SCAN": {"bader_charge_without_and_with_the_hole_e": [-0.74, -1.36], "species'_gain_of_bader_electrons_with_the_hole": 0.09, "correction_for_the_hole's_images_already_included_eV": 2.3}}, {"line": "C 1s", "atom": "C5", "which_is": "C in C4H10AlO, bonded to 3 H and C", "atoms_like_it_with_itself": 2, "bond_lengths_ang": {"H": [1.09, 1.09, 1.09], "C": [1.52]}, "height_over_the_clean_face's_outermost_heavy_atom_ang": 1.4, "binding_energy_eV": {"r²SCAN": 289.87, "HSE06": 289.89, "PBEsol": 289.86}, "shifts": [{"from": "free AlMe2(OiPr)'s C bonded to 3 H and C", "eV": {"r²SCAN": -0.42, "HSE06": -0.41, "PBEsol": -0.47}, "initial-state_part_in_r²SCAN_eV": 0.27, "final-state_part_in_r²SCAN_eV": -0.69}], "in_r²SCAN": {"bader_charge_without_and_with_the_hole_e": [0.04, -1.11], "species'_gain_of_bader_electrons_with_the_hole": 0.06, "correction_for_the_hole's_images_already_included_eV": 2.23}}, {"line": "O 1s", "atom": "O6", "which_is": "surface O bonded to H and Si, and to Al of the species", "atoms_like_it_with_itself": 1, "bond_lengths_ang": {"H": [0.97], "Si": [1.69], "species Al": [1.99]}, "height_over_the_clean_face's_outermost_heavy_atom_ang": -0.1, "binding_energy_eV": {"r²SCAN": 539.99, "HSE06": 539.98, "PBEsol": 539.86}, "shifts": [{"from": "the substrate's own line", "eV": {"r²SCAN": 2.02, "HSE06": 2.03, "PBEsol": 1.92}, "initial-state_part_in_r²SCAN_eV": 1.72, "final-state_part_in_r²SCAN_eV": 0.3}], "in_r²SCAN": {"bader_charge_without_and_with_the_hole_e": [-1.52, null], "correction_for_the_hole's_images_already_included_eV": 2.07}}, {"line": "O 1s", "atom": "O7", "which_is": "surface O bonded to Si, and to Al of the species", "atoms_like_it_with_itself": 1, "bond_lengths_ang": {"Si": [1.59], "species Al": [1.73]}, "height_over_the_clean_face's_outermost_heavy_atom_ang": -0.3, "binding_energy_eV": {"r²SCAN": 536.75, "HSE06": 536.7, "PBEsol": 536.76}, "shifts": [{"from": "the substrate's own line", "eV": {"r²SCAN": -1.23, "HSE06": -1.25, "PBEsol": -1.18}, "initial-state_part_in_r²SCAN_eV": -1.13, "final-state_part_in_r²SCAN_eV": -0.1}], "in_r²SCAN": {"bader_charge_without_and_with_the_hole_e": [-1.62, -0.89], "correction_for_the_hole's_images_already_included_eV": 2.05}}], "agreement_of_the_functionals": {"shifts_whose_sign_they_agree_on": 6, "shifts_whose_sign_they_disagree_on": 0, "other_shifts_within_0.1_eV_of_zero_in_one_or_more": 2, "their_mean_span": "0.07 eV, or 10% of the shifts' mean size"}, "clean_face's_top_atoms'_binding_energies_in_r²SCAN_eV": ["O bonded to H and Si, 0.3 Å deep: 538.52", "O bonded to 2 Si, 1.3 Å deep: 538.13", "O bonded to 2 Si, 1.9 Å deep: 538.04", "O bonded to 2 Si, 2.9 Å deep: 537.98"], "structure": {"about": "In Å, with z along the outward normal. The atoms with lines are numbered, and the rest of the species and the slab's nearest atoms follow.", "cell_ang": [[12.857, 0.0, 0.0], [-2.052, 12.692, 0.0], [0.0, 0.0, 23.0]], "atoms": ["Al1 0.00 0.00 0.00", "O2 -0.09 1.70 0.34", "C3 0.75 2.39 1.28", "C4 0.30 -1.29 1.42", "C5 1.49 3.51 0.57", "O6 1.75 -0.12 -0.92", "O7 -1.21 -0.35 -1.18", "H -0.58 -1.39 2.06", "H 1.14 -1.03 2.07", "H 0.50 -2.29 1.02", "C -0.11 2.90 2.42", "H 0.50 3.42 3.17", "H -0.63 2.07 2.91", "H -0.86 3.59 2.04", "H 1.48 1.67 1.68", "H 2.08 3.13 -0.26", "H 0.78 4.24 0.18", "H 2.16 4.02 1.26", "H 2.13 -1.00 -0.81", "Si -1.58 -0.95 -2.60", "H -1.20 2.61 -0.34", "Si 2.17 0.67 -2.36", "O 0.87 1.54 -2.67", "O -1.89 3.19 -0.80", "O -1.13 0.12 -3.75", "O 2.41 -0.49 -3.44", "O -0.76 -2.34 -2.84", "O -0.29 4.88 -2.17", "O -3.13 -1.35 -2.83", "O 3.47 1.61 -2.18", "O 2.35 -3.37 -1.21", "O 2.25 5.01 -2.83", "Si -0.34 1.53 -3.75", "Si -1.56 3.87 -2.22", "H 3.25 -3.46 -0.84", "Si 0.78 5.63 -3.11"]}, "run_times": ["the ground state of a slab in VASP, in PBEsol and then r²SCAN and then HSE06, with its answer to a field (127 atoms): 1,660 s on 16 vCPUs (AMD EPYC).", "a core hole of a slab in VASP, in PBEsol and then r²SCAN and then HSE06, 7 runs (127 atoms): 508 to 824 s each on 16 vCPUs (AMD EPYC, Intel Xeon)."]}